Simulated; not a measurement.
{"material": "amorphous SiO₂/largely crystalline HfO₂ with an oxide layer of 75% P and 25% Pr", "family": "dipole layers between amorphous silica and largely crystalline hafnia", "design": {"dopant": "P", "codopant": "Pr", "share": 25}, "added_cations_1e14_per_cm2": {"P": 5.44, "Pr": 1.81}, "method": "Learned potentials made this structure. NEP89 quenched the two films, and PET-MAD relaxed them, and then, with every mass set to 25 u, melted the middle of the stack at 5000 K, held it at 3200 K for 4.5 ps, cooled it to 1400 K in 9 ps and then to 100 K, and relaxed it. r²SCAN in our DFT code at 500 eV (PAW, Γ point, dipole correction) then relaxed it for up to 12 steps, towards 0.12 eV/Å. Atoms tagged 0 stayed where the potentials put them, and those tagged 2 moved as one body. The undoped stacks' and crystalline oxides' values were calculated beforehand in our DFT code, with the same PAW files. A threshold shift is the vacuum step of a blank, which is the same stack with a layer of HfO₂, less this stack's. The learned potential is poor for open 4f shells, so it melted La in place of Pr, and only the DFT relaxation tells the two apart. There Pr is trivalent, with its 4f electrons held in the core, so their levels are left out of the gap. In trials with P alone, no chain of bonds joined the silica to the hafnia in 3 of 16 cells. The shift of such a cell is that of two separate faces with the oxide between them, and not of a bonded gate stack.", "check_against_measurements": "This method missed its check: for six elements, differences between mean shifts were 0.32 V off, where 0.25 was allowed and predicting no change gives 0.44. That supports a large change's direction, and not its size. The other quantities are unchecked. No measured shift was compared for P. No measured shift was compared for Pr.", "limits": "There is no silicon channel, gate metal or fixed charge, and the layer was put at the interface by hand. The potentials have no explicit long-range electrostatics. PET-MAD's energies favour large dipoles more than r²SCAN's do, so it probably exaggerates differences between layers. The slab's free faces can set its gap. The melt's height is fixed by an assumed volume for each oxide, which the added thickness mostly repeats.", "note": "This is one small glass. Its step scatters from glass to glass by 0.6 to 1.2 V, depending on the layer, so only the mean of many is a prediction. A state's shares are as our DFT code divides it among the atoms, and another division would give other shares.", "caution": "Some of these results are doubtful; see the notes after them.", "zero_of_the_shifts": "The blank only adds HfO₂ to HfO₂, which should shift nothing, yet its vacuum step lies 0.26 ± 0.05 V from that of the stack with no layer, for an unknown cause. So the zero of these shifts is unsure by about that much, and those from the blank were mostly more negative than the measured ones.", "threshold_shift_of_all_cells_V": {"mean": -0.481, "standard_error": 0.098, "cells": 127, "mean_from_the_stack_with_no_layer": -0.208}, "r2SCAN": {"vacuum_step_hafnia_less_silica_eV": 1.694, "slab_gap_eV": 1.702, "highest_filled_state_shares": {"O": 0.94, "Si": 0.0, "Hf": 0.05, "Pr": 0.0, "P": 0.01}, "lowest_empty_state_shares": {"O": 0.54, "Si": 0.46, "Hf": 0.0, "Pr": 0.0, "P": 0.0}, "threshold_shift_V": -2.579, "largest_force_left_eV_per_angstrom": 1.648, "dopants": {"P": {"effective_coordination_number": 3.75, "oxygen_bond_angstrom": 1.536, "share_of_its_oxygens_on_Si": 0.1, "share_of_its_oxygens_on_Hf": 0.48}, "Pr": {"effective_coordination_number": 5.77, "oxygen_bond_angstrom": 2.469, "share_of_its_oxygens_on_Si": 0.0, "share_of_its_oxygens_on_Hf": 0.46}}, "Si_O_Si_bridges": 47, "oxygens_on_one_Si": 2, "O_O_bonds": 0}, "structure_from_the_learned_potentials": {"cell_angstrom": [10.5, 10.5, 30.0], "elements": "O Si O O O O Si O O O Si O O Si O O Si Si Si O O Si O O O Si Si O Si O O O Si O O Si Si O O Si O Si O Si O O O O Si Si O O Si O O Si O O Si O O O O O O O Si O O O Si O O O Hf O O O O O Hf O O Hf O O Hf O O O Hf O O O Hf O O O Hf O Hf O O O O O O O O O O O Hf O O Hf Hf Hf O O Hf O O Hf Hf Hf Hf Hf Hf Hf O O O Hf Hf Hf O O O O O O Hf O O Pr O P Pr O P O O O P O P O O O O O P O O O P O O O", "tags": "01001000101100110111010010110011010010011000100000010010000101110110111111221222111211221221211221211122211212222211212222212122211111112111121211111111111111111111111111", "positions_angstrom": [[7.891, 5.193, 6.289], [9.349, 1.742, 10.348], [6.822, 0.282, 8.019], [1.609, 0.13, 7.97], [1.85, 1.572, 10.25], [0.536, 1.276, 5.848], [8.693, 3.921, 6.953], [8.406, 7.182, 7.99], [3.3, 8.905, 11.783], [0.491, 7.145, 7.883], [8.92, 4.615, 10.085], [7.817, 1.75, 9.83], [2.058, 3.404, 5.339], [9.74, 7.282, 8.929], [9.7, 6.063, 10.062], [7.082, 8.949, 9.857], [4.563, 2.6, 8.228], [2.072, 8.004, 12.37], [3.185, 5.12, 11.434], [7.427, 4.782, 10.732], [5.439, 8.671, 7.722], [9.824, 9.296, 11.222], [3.94, 5.146, 5.201], [1.858, 6.798, 5.61], [2.915, 5.243, 9.783], [4.308, 0.776, 5.899], [6.1, 5.681, 10.838], [1.903, 7.919, 13.98], [6.03, 9.64, 8.873], [7.02, 7.79, 5.816], [5.84, 9.58, 12.108], [3.912, 1.048, 11.79], [7.302, 1.797, 8.285], [9.812, 8.705, 9.694], [4.41, 7.724, 5.455], [0.564, 7.515, 6.286], [6.979, 8.622, 11.447], [9.622, 7.086, 5.659], [4.414, 2.258, 5.15], [3.143, 2.219, 10.984], [9.724, 0.45, 11.277], [1.221, 1.483, 8.772], [6.127, 2.892, 8.326], [3.434, 6.524, 5.936], [4.8, 5.147, 11.648], [3.928, 3.719, 7.273], [5.436, 10.142, 5.542], [4.317, 1.161, 7.491], [8.194, 6.815, 6.41], [3.628, 3.622, 5.684], [8.135, 2.38, 7.001], [2.39, 6.409, 11.994], [0.884, 2.815, 6.268], [3.536, 6.479, 7.546], [10.132, 1.483, 8.961], [1.424, 10.497, 6.348], [8.848, 4.271, 8.514], [2.868, 0.084, 5.611], [5.616, 8.594, 6.106], [9.611, 3.309, 10.836], [0.703, 9.109, 6.029], [6.472, 7.086, 11.493], [2.748, 3.587, 11.799], [4.765, 10.091, 9.811], [10.112, 3.799, 6.18], [4.033, 2.748, 9.716], [4.019, 5.58, 8.722], [1.507, 2.741, 7.785], [5.501, 5.755, 9.246], [8.484, 8.784, 12.014], [4.421, 10.03, 11.424], [0.683, 8.654, 11.826], [1.537, 10.434, 18.138], [9.689, 9.46, 17.66], [10.078, 0.622, 23.32], [8.33, 10.006, 23.033], [10.066, 0.868, 21.242], [6.578, 9.684, 24.845], [8.329, 7.282, 22.841], [8.326, 2.032, 22.834], [4.782, 1.902, 17.425], [3.2, 0.618, 21.163], [5.063, 0.444, 19.038], [4.827, 8.536, 24.422], [10.018, 6.445, 21.107], [8.424, 1.019, 19.166], [1.327, 8.538, 24.426], [1.327, 4.759, 23.036], [3.883, 8.39, 19.252], [4.827, 10.007, 23.03], [8.327, 3.283, 24.42], [8.271, 3.696, 19.102], [8.328, 4.757, 23.034], [0.922, 6.466, 18.428], [8.222, 7.336, 20.737], [3.079, 1.991, 24.789], [3.082, 7.242, 24.798], [6.551, 3.347, 21.04], [6.578, 5.871, 23.324], [1.664, 4.541, 19.563], [10.302, 10.415, 19.459], [0.424, 1.962, 19.13], [4.825, 4.759, 23.034], [6.574, 7.243, 24.793], [6.577, 1.991, 24.787], [3.032, 6.402, 21.164], [10.028, 3.576, 21.259], [4.824, 7.283, 22.838], [1.269, 9.01, 20.194], [4.825, 2.033, 22.834], [10.074, 1.99, 24.792], [1.327, 10.008, 23.033], [3.077, 0.622, 23.318], [1.324, 7.285, 22.843], [5.275, 3.205, 18.894], [8.48, 2.415, 20.767], [8.329, 8.535, 24.424], [1.648, 1.819, 17.4], [3.076, 9.684, 24.846], [1.324, 2.035, 22.836], [4.826, 3.283, 24.419], [10.079, 9.682, 24.849], [10.075, 7.24, 24.802], [1.286, 7.028, 20.413], [10.077, 5.873, 23.327], [1.282, 2.862, 20.787], [1.326, 3.286, 24.422], [6.579, 0.62, 23.318], [3.076, 5.874, 23.326], [6.962, 10.16, 19.652], [8.823, 9.086, 20.108], [2.926, 5.411, 17.415], [3.088, 1.882, 18.834], [6.528, 4.65, 19.515], [4.82, 7.208, 20.61], [4.707, 2.21, 20.701], [6.577, 4.432, 24.847], [6.606, 6.014, 21.166], [2.608, 8.595, 16.213], [5.158, 6.116, 19.009], [5.439, 5.706, 15.223], [10.077, 4.431, 24.85], [3.056, 10.19, 19.43], [3.075, 4.432, 24.849], [7.39, 3.908, 15.119], [4.513, 7.222, 16.927], [6.597, 1.108, 16.623], [1.845, 9.135, 15.03], [8.874, 3.168, 17.031], [5.777, 9.42, 15.561], [6.819, 10.083, 16.384], [9.191, 5.52, 16.845], [3.221, 3.329, 21.2], [6.803, 4.951, 17.255], [1.617, 5.095, 18.111], [6.593, 0.852, 21.209], [9.783, 10.062, 16.298], [8.322, 10.055, 15.669], [7.932, 6.423, 18.854], [6.935, 9.428, 17.757], [2.137, 10.405, 14.36], [7.293, 7.275, 16.513], [6.149, 4.488, 15.742], [5.15, 3.437, 16.163], [0.911, 3.932, 17.274], [10.279, 1.043, 16.324], [7.945, 6.216, 17.295], [3.226, 1.58, 16.304], [0.192, 9.171, 15.385], [6.414, 8.502, 20.662]]}, "structure_after_r2SCAN": {"cell_angstrom": [10.5, 10.5, 30.0], "elements": "O Si O O O O Si O O O Si O O Si O O Si Si Si O O Si O O O Si Si O Si O O O Si O O Si Si O O Si O Si O Si O O O O Si Si O O Si O O Si O O Si O O O O O O O Si O O O Si O O O Hf O O O O O Hf O O Hf O O Hf O O O Hf O O O Hf O O O Hf O Hf O O O O O O O O O O O Hf O O Hf Hf Hf O O Hf O O Hf Hf Hf Hf Hf Hf Hf O O O Hf Hf Hf O O O O O O Hf O O Pr O P Pr O P O O O P O P O O O O O P O O O P O O O", "tags": "01001000101100110111010010110011010010011000100000010010000101110110111111221222111211221221211221211122211212222211212222212122211111112111121211111111111111111111111111", "positions_angstrom": [[7.891, 5.193, 6.289], [9.368, 1.738, 10.338], [6.822, 0.282, 8.019], [1.609, 0.13, 7.97], [1.843, 1.677, 10.238], [0.536, 1.276, 5.848], [8.693, 3.921, 6.953], [8.406, 7.182, 7.99], [3.318, 8.831, 11.286], [0.491, 7.145, 7.883], [8.913, 4.602, 10.093], [7.836, 1.744, 9.822], [2.058, 3.404, 5.339], [9.74, 7.282, 8.929], [9.677, 6.058, 10.05], [7.133, 8.925, 9.814], [4.563, 2.6, 8.228], [2.246, 8.066, 12.249], [3.174, 5.198, 11.49], [7.397, 4.709, 10.7], [5.439, 8.671, 7.722], [9.918, 9.309, 11.259], [3.94, 5.146, 5.201], [1.858, 6.798, 5.61], [2.91, 5.438, 9.853], [4.308, 0.776, 5.899], [6.144, 5.714, 10.897], [2.698, 8.233, 13.81], [6.03, 9.64, 8.873], [7.02, 7.79, 5.816], [5.898, 9.493, 12.098], [4.044, 1.209, 11.574], [7.302, 1.797, 8.285], [9.92, 8.673, 9.737], [4.41, 7.724, 5.455], [0.564, 7.515, 6.286], [7.08, 8.637, 11.424], [9.622, 7.086, 5.659], [4.414, 2.258, 5.15], [3.168, 2.324, 10.918], [9.822, 0.467, 11.256], [1.221, 1.483, 8.772], [6.127, 2.892, 8.326], [3.434, 6.524, 5.936], [4.786, 5.321, 11.698], [3.928, 3.719, 7.273], [5.436, 10.142, 5.542], [4.317, 1.161, 7.491], [8.194, 6.815, 6.41], [3.628, 3.622, 5.684], [8.135, 2.38, 7.001], [2.271, 6.401, 12.066], [0.884, 2.815, 6.268], [3.536, 6.479, 7.546], [10.13, 1.477, 8.932], [1.424, 10.497, 6.348], [8.848, 4.271, 8.514], [2.868, 0.084, 5.611], [5.616, 8.594, 6.106], [9.633, 3.303, 10.816], [0.703, 9.109, 6.029], [6.719, 7.055, 11.53], [2.807, 3.654, 11.807], [4.891, 10.178, 9.885], [10.112, 3.799, 6.18], [3.976, 2.94, 9.652], [4.039, 5.781, 8.836], [1.507, 2.741, 7.785], [5.524, 5.922, 9.324], [8.566, 8.854, 12.028], [4.446, 10.095, 11.565], [0.76, 8.699, 11.961], [3.379, 11.43, 17.505], [11.497, 10.539, 17.048], [11.922, 1.621, 22.731], [10.175, 11.004, 22.444], [11.98, 1.915, 20.641], [8.423, 10.682, 24.256], [10.173, 8.281, 22.252], [10.17, 3.031, 22.244], [6.62, 2.922, 16.822], [5.045, 1.598, 20.548], [6.913, 1.436, 18.396], [6.671, 9.535, 23.833], [11.861, 7.474, 20.524], [10.259, 2.026, 18.628], [3.171, 9.537, 23.837], [3.171, 5.758, 22.446], [5.748, 9.387, 18.623], [6.671, 11.006, 22.441], [10.171, 4.282, 23.83], [10.128, 4.723, 18.527], [10.172, 5.756, 22.444], [2.84, 7.381, 17.968], [10.058, 8.345, 20.161], [4.923, 2.99, 24.2], [4.926, 8.241, 24.209], [8.397, 4.353, 20.447], [8.422, 6.87, 22.735], [3.64, 5.296, 18.836], [12.138, 11.427, 18.88], [2.216, 2.957, 18.486], [6.669, 5.757, 22.445], [8.418, 8.242, 24.204], [8.421, 2.99, 24.198], [4.872, 7.399, 20.557], [11.894, 4.6, 20.634], [6.668, 8.282, 22.249], [3.136, 10.061, 19.614], [6.669, 3.031, 22.244], [11.918, 2.989, 24.203], [3.171, 11.006, 22.444], [4.921, 1.621, 22.729], [3.168, 8.284, 22.254], [7.1, 4.194, 18.28], [10.329, 3.445, 20.182], [10.173, 9.534, 23.835], [3.5, 2.84, 16.837], [4.92, 10.683, 24.257], [3.168, 3.034, 22.247], [6.67, 4.282, 23.83], [11.923, 10.681, 24.26], [11.919, 8.239, 24.212], [3.132, 8.104, 19.913], [11.921, 6.872, 22.738], [3.108, 3.798, 20.207], [3.17, 4.284, 23.832], [8.423, 1.619, 22.729], [4.92, 6.872, 22.737], [8.792, 11.174, 19.071], [10.676, 10.092, 19.525], [4.777, 6.368, 16.755], [4.932, 2.846, 18.206], [8.364, 5.633, 18.92], [6.664, 8.191, 20.009], [6.554, 3.201, 20.12], [8.421, 5.43, 24.258], [8.44, 7.014, 20.564], [4.197, 9.228, 15.624], [7.009, 7.108, 18.391], [7.356, 6.691, 14.618], [11.921, 5.429, 24.26], [4.906, 11.186, 18.81], [4.919, 5.43, 24.26], [9.34, 4.939, 14.503], [6.339, 8.162, 16.373], [8.393, 2.118, 15.99], [3.37, 9.557, 14.428], [10.865, 4.346, 16.452], [7.577, 10.408, 14.99], [8.616, 11.099, 15.79], [11.067, 6.714, 16.232], [5.057, 4.279, 20.628], [8.734, 5.929, 16.651], [3.506, 6.041, 17.51], [8.398, 1.846, 20.619], [11.547, 11.173, 15.708], [10.122, 11.102, 15.035], [9.759, 7.447, 18.27], [8.811, 10.466, 17.156], [4.029, 10.316, 13.318], [9.039, 8.301, 15.958], [8.085, 5.486, 15.138], [7.089, 4.423, 15.537], [2.707, 4.964, 16.6], [12.025, 2.149, 15.726], [9.771, 7.283, 16.72], [5.047, 2.592, 15.658], [1.971, 10.366, 14.733], [8.25, 9.498, 20.05]]}, "notes_on_the_results": {"known_limit": "Where our DFT code holds a lanthanide's 4f shell in the core, it uses pslibrary's PAW files with an added f projector. That projector was set by agreement with VASP, so a repeat in VASP isn't wholly independent. "}, "run_times": ["melt and quench of 2 cells with the learned potential PET-MAD, 64 runs (170 atoms): 2,153 to 7,219 s each on 4 vCPUs (AMD EPYC, Intel Xeon).", "r²SCAN relaxation in our DFT code, 128 runs (170 atoms): 154 to 1,458 s each on 16 vCPUs (AMD EPYC, Intel Xeon).", "HSE06 single point in our DFT code, 4 runs (170 atoms): 589 to 889 s each on 16 vCPUs (AMD EPYC, Intel Xeon)."]}